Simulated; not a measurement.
{"formula": "Na2HPO4·H2O", "space_group": "P-1", "property": "phonon spectrum", "method": {"name": "harmonic phonons by finite displacements in r²SCAN", "program": "The DFT code for the forces and phonopy 4.13 for the interpolation, with our own scripts for the force constants and sums", "known_error": "In our tests of r²SCAN on insulators without moments, the highest optical frequency at Γ, without any longitudinal shift, was typically 1.3% from the measured one (91 crystals) and the entropy at 298 K 1.2% (62), with nine in ten within about 6 and 4%, but one soft polar mode was 30% too low."}, "notes": ["The force constants are from frozen waves at 8 distinct wavevectors, on a superlattice that is at least 11 Å across.", "The LO–TO splitting is from Born charges and ε∞ found by perturbation theory with r²SCAN.", "The optical frequencies at Γ are without the shift of the longitudinal modes.", "The sums over the modes are given whether or not the crystal survives to each temperature, and leave out anharmonicity and thermal expansion.", "An instability between the calculated wavevectors could be missed, as could a weak one to a uniform strain.", "The Debye temperature is that of a Debye spectrum with the same mean frequency, and can lie far from the usual one, which rests on the sound waves.", "The dispersion's lines are in the reciprocal axes of the conventional cell, and run from Γ up to the wave that doubles the primitive cell. A point with * is interpolated, which is least sure for the lowest branches, and can make a real mode imaginary. At ζ = 0 the longitudinal modes have their shift for that direction.", "Wavevectors q are in the reciprocal axes of the conventional cell.", "The remaining notes are on the crystal's structure and ground state.", "The gap in r²SCAN is typically 20 to 30% too narrow, by our tests."], "structure": {"cell": {"a": 5.547, "b": 5.689, "c": 7.894, "alpha": 103.38, "beta": 107.89, "gamma": 102.33}, "sites": [["Na", "2i", 0.0166, 0.1647, 0.2147], ["Na", "2i", 0.2329, 0.7771, 0.4301], ["H", "2i", 0.2505, 0.3623, 0.9437], ["H", "2i", 0.3007, 0.7829, 0.1156], ["H", "2i", 0.4454, 0.0719, 0.1589], ["P", "2i", 0.3695, 0.4151, 0.7057], ["O", "2i", 0.2048, 0.2682, 0.8084], ["O", "2i", 0.2715, 0.9414, 0.0992], ["O", "2i", 0.2707, 0.6413, 0.6883], ["O", "2i", 0.3038, 0.2142, 0.5203], ["O", "2i", 0.3323, 0.5058, 0.1715]], "relaxed_in": "r²SCAN", "starting_structure": "a calculated one from the Materials Project"}, "values": {"has_imaginary_modes": false, "highest_frequency_cm-1": 3517, "optical_frequencies_at_gamma_cm-1": [84, 109, 115, 122, 140, 141, 146, 151, 155, 162, 168, 173, 178, 188, 191, 192, 205, 213, 215, 226, 228, 239, 246, 254, 256, 307, 316, 399, 406, 409, 421, 526, 527, 539, 542, 547, 553, 644, 671, 686, 743, 778, 793, 834, 856, 912, 923, 955, 985, 1061, 1089, 1132, 1134, 1259, 1293, 1666, 1666, 2996, 3053, 3416, 3418, 3478, 3480], "highest_longitudinal_frequency_at_gamma_cm-1": 3517, "frequencies_at_zone_boundary_cm-1": {"q = (0, 0, 1/2)": [55, 55, 60, 81, 111, 112, 122, 131, 133, 143, 145, 148, 154, 164, 177, 185, 191, 197, 198, 213, 213, 221, 231, 237, 242, 248, 260, 267, 308, 318, 402, 403, 407, 430, 518, 538, 538, 550, 551, 551, 669, 671, 687, 746, 781, 792, 844, 853, 912, 937, 956, 984, 1091, 1092, 1133, 1163, 1257, 1296, 1666, 1667, 2996, 3121, 3419, 3421, 3477, 3486], "q = (1/2, 0, 1/2)": [60, 66, 84, 88, 113, 116, 129, 134, 146, 150, 158, 162, 163, 166, 174, 178, 189, 190, 198, 202, 209, 211, 224, 227, 233, 246, 257, 269, 312, 325, 400, 400, 414, 417, 527, 529, 533, 539, 555, 557, 661, 682, 692, 745, 782, 786, 853, 853, 909, 926, 959, 1008, 1067, 1092, 1135, 1137, 1265, 1298, 1660, 1675, 3002, 3053, 3417, 3419, 3478, 3486], "q = (0, 1/2, 0)": [69, 78, 94, 94, 109, 121, 122, 129, 132, 150, 152, 157, 157, 178, 178, 187, 187, 190, 198, 198, 205, 213, 223, 232, 237, 251, 254, 264, 300, 304, 397, 411, 415, 432, 519, 531, 541, 545, 550, 551, 644, 682, 716, 747, 789, 808, 837, 855, 898, 923, 954, 987, 1063, 1098, 1127, 1172, 1274, 1294, 1665, 1672, 2996, 3056, 3419, 3437, 3485, 3508], "q = (1/2, 0, 0)": [70, 82, 82, 105, 115, 115, 121, 128, 138, 148, 148, 161, 162, 169, 179, 181, 188, 188, 202, 202, 207, 219, 223, 225, 242, 254, 259, 266, 314, 326, 396, 402, 404, 422, 514, 526, 538, 542, 557, 558, 646, 679, 694, 746, 782, 785, 838, 865, 911, 923, 960, 998, 1078, 1100, 1132, 1134, 1267, 1297, 1660, 1676, 3001, 3050, 3418, 3419, 3474, 3492], "q = (1/2, 1/2, 1/2)": [71, 89, 93, 105, 117, 118, 128, 138, 141, 145, 148, 154, 156, 165, 170, 176, 177, 187, 201, 202, 216, 223, 230, 233, 238, 249, 257, 262, 302, 304, 398, 400, 408, 422, 521, 532, 538, 547, 556, 561, 645, 682, 695, 746, 789, 795, 846, 863, 896, 920, 959, 998, 1077, 1089, 1144, 1153, 1260, 1299, 1667, 1672, 2999, 3048, 3424, 3429, 3485, 3493], "q = (0, 1/2, 1/2)": [73, 78, 95, 102, 106, 107, 127, 131, 136, 136, 148, 149, 165, 172, 181, 185, 192, 192, 195, 198, 203, 208, 220, 232, 235, 245, 260, 262, 302, 304, 402, 406, 413, 442, 521, 532, 541, 547, 549, 555, 645, 682, 707, 751, 794, 806, 845, 847, 899, 927, 955, 989, 1076, 1089, 1130, 1169, 1266, 1294, 1664, 1672, 2996, 3055, 3416, 3440, 3493, 3496], "q = (1/2, 1/2, 0)": [77, 81, 94, 99, 112, 122, 130, 138, 145, 146, 152, 154, 162, 170, 175, 176, 179, 182, 190, 202, 211, 216, 223, 232, 242, 251, 260, 269, 297, 300, 394, 404, 411, 428, 524, 529, 533, 546, 557, 560, 646, 683, 695, 744, 789, 797, 842, 866, 896, 921, 960, 999, 1076, 1082, 1140, 1162, 1261, 1297, 1667, 1674, 2999, 3038, 3422, 3434, 3486, 3490]}, "dispersion_cm-1": {"(ζ, 0, 0)": {"ζ = 0": [0, 0, 0, 84, 109, 115, 124, 140, 142, 146, 153, 155, 162, 171, 178, 179, 189, 191, 205, 211, 213, 224, 227, 228, 246, 253, 256, 268, 310, 316, 399, 407, 409, 422, 526, 527, 541, 542, 553, 558, 644, 671, 693, 743, 780, 793, 837, 856, 911, 928, 955, 999, 1089, 1097, 1132, 1135, 1269, 1293, 1666, 1670, 2996, 3056, 3418, 3420, 3478, 3493], "ζ = 1/4*": [47, 51, 77, 92, 112, 119, 124, 127, 132, 142, 155, 158, 160, 169, 175, 180, 187, 196, 205, 208, 211, 220, 224, 230, 243, 253, 257, 266, 311, 323, 397, 404, 408, 422, 521, 526, 539, 542, 554, 560, 645, 675, 694, 745, 780, 790, 837, 861, 912, 925, 956, 1000, 1083, 1099, 1131, 1135, 1268, 1295, 1662, 1673, 2998, 3054, 3418, 3419, 3476, 3492], "ζ = 1/2": [70, 82, 82, 105, 115, 115, 121, 128, 138, 148, 148, 161, 162, 169, 179, 181, 188, 188, 202, 202, 207, 219, 223, 225, 242, 254, 259, 266, 314, 326, 396, 402, 404, 422, 514, 526, 538, 542, 557, 558, 646, 679, 694, 746, 782, 785, 838, 865, 911, 923, 960, 998, 1078, 1100, 1132, 1134, 1267, 1297, 1660, 1676, 3001, 3050, 3418, 3419, 3474, 3492]}, "(0, ζ, 0)": {"ζ = 0": [0, 0, 0, 84, 109, 115, 126, 140, 142, 146, 152, 155, 162, 169, 178, 188, 191, 191, 200, 205, 213, 215, 226, 228, 246, 253, 256, 272, 307, 316, 399, 407, 409, 423, 527, 533, 542, 546, 550, 553, 646, 671, 712, 743, 781, 793, 838, 856, 911, 924, 955, 990, 1062, 1089, 1132, 1173, 1276, 1293, 1666, 1668, 2996, 3066, 3418, 3426, 3478, 3517], "ζ = 1/4*": [45, 50, 84, 98, 105, 108, 123, 129, 140, 145, 150, 159, 164, 166, 180, 182, 185, 193, 195, 203, 212, 220, 227, 234, 241, 251, 256, 266, 302, 310, 398, 409, 413, 428, 522, 532, 541, 547, 548, 553, 645, 676, 714, 746, 784, 801, 837, 856, 905, 924, 955, 989, 1062, 1094, 1128, 1172, 1275, 1294, 1665, 1670, 2996, 3061, 3419, 3431, 3481, 3513], "ζ = 1/2": [69, 78, 94, 94, 109, 121, 122, 129, 132, 150, 152, 157, 157, 178, 178, 187, 187, 190, 198, 198, 205, 213, 223, 232, 237, 251, 254, 264, 300, 304, 397, 411, 415, 432, 519, 531, 541, 545, 550, 551, 644, 682, 716, 747, 789, 808, 837, 855, 898, 923, 954, 987, 1063, 1098, 1127, 1172, 1274, 1294, 1665, 1672, 2996, 3056, 3419, 3437, 3485, 3508]}, "(0, 0, ζ)": {"ζ = 0": [0, 0, 0, 84, 109, 115, 127, 140, 141, 146, 152, 155, 162, 168, 177, 178, 190, 191, 196, 205, 213, 223, 228, 238, 245, 246, 253, 277, 307, 316, 399, 409, 409, 428, 527, 529, 542, 547, 548, 553, 671, 671, 687, 743, 781, 793, 841, 856, 911, 938, 955, 985, 1089, 1092, 1132, 1163, 1260, 1293, 1666, 1667, 2996, 3122, 3418, 3422, 3478, 3486], "ζ = 1/4*": [29, 35, 68, 77, 98, 118, 127, 128, 137, 143, 151, 154, 156, 169, 174, 182, 186, 196, 203, 205, 216, 223, 229, 238, 242, 249, 253, 274, 308, 317, 401, 405, 409, 429, 521, 534, 541, 548, 549, 553, 670, 671, 687, 745, 781, 793, 842, 855, 912, 937, 955, 984, 1090, 1092, 1132, 1163, 1259, 1294, 1666, 1667, 2996, 3121, 3419, 3422, 3477, 3486], "ζ = 1/2": [55, 55, 60, 81, 111, 112, 122, 131, 133, 143, 145, 148, 154, 164, 177, 185, 191, 197, 198, 213, 213, 221, 231, 237, 242, 248, 260, 267, 308, 318, 402, 403, 407, 430, 518, 538, 538, 550, 551, 551, 669, 671, 687, 746, 781, 792, 844, 853, 912, 937, 956, 984, 1091, 1092, 1133, 1163, 1257, 1296, 1666, 1667, 2996, 3121, 3419, 3421, 3477, 3486]}}, "density_of_states": {"bin_width_cm-1": 200, "percent_of_modes": [29, 18, 14, 9, 9, 6, 3, 0, 3, 0, 0, 0, 0, 0, 1, 2, 0, 6]}, "mean_frequency_cm-1": 762, "mean_frequency_by_element_cm-1": {"Na": 187, "H": 1688, "P": 628, "O": 464}, "debye_temperature_of_the_mean_frequency_K": 1462, "widest_gap_cm-1": 1319, "branch_groups": [{"branches": 28, "range_cm-1": [0, 290], "kinetic_energy_percent": {"O": 50, "Na": 40}}, {"branches": 2, "range_cm-1": [297, 326], "kinetic_energy_percent": {"O": 62, "Na": 30}}, {"branches": 4, "range_cm-1": [394, 442], "kinetic_energy_percent": {"O": 95}}, {"branches": 6, "range_cm-1": [513, 561], "kinetic_energy_percent": {"O": 74, "P": 20}}, {"branches": 3, "range_cm-1": [642, 716], "kinetic_energy_percent": {"H": 89, "O": 10}}, {"branches": 1, "range_cm-1": [743, 751], "kinetic_energy_percent": {"H": 91}}, {"branches": 2, "range_cm-1": [778, 808], "kinetic_energy_percent": {"H": 87}}, {"branches": 2, "range_cm-1": [834, 866], "kinetic_energy_percent": {"O": 65, "P": 22, "H": 13}}, {"branches": 1, "range_cm-1": [896, 912], "kinetic_energy_percent": {"H": 93}}, {"branches": 1, "range_cm-1": [920, 942], "kinetic_energy_percent": {"H": 88}}, {"branches": 1, "range_cm-1": [954, 960], "kinetic_energy_percent": {"O": 79, "P": 17}}, {"branches": 1, "range_cm-1": [984, 1013], "kinetic_energy_percent": {"O": 74, "P": 20}}, {"branches": 4, "range_cm-1": [1061, 1190], "kinetic_energy_percent": {"O": 56, "P": 41}}, {"branches": 1, "range_cm-1": [1257, 1278], "kinetic_energy_percent": {"H": 87}}, {"branches": 1, "range_cm-1": [1293, 1299], "kinetic_energy_percent": {"H": 90}}, {"branches": 2, "range_cm-1": [1660, 1676], "kinetic_energy_percent": {"H": 94}}, {"branches": 1, "range_cm-1": [2995, 3002], "kinetic_energy_percent": {"H": 93}}, {"branches": 1, "range_cm-1": [3038, 3125], "kinetic_energy_percent": {"H": 93}}, {"branches": 2, "range_cm-1": [3416, 3445], "kinetic_energy_percent": {"H": 95}}, {"branches": 2, "range_cm-1": [3474, 3517], "kinetic_energy_percent": {"H": 93}}], "zero_point_energy_meV_per_atom": 141.8, "vibrational_free_energy_meV_per_atom": {"50 K": 142, "100 K": 140, "200 K": 132, "298 K": 118, "600 K": 48, "1000 K": -92}, "vibrational_entropy_J_per_K_mol_atoms": {"50 K": 1.1, "100 K": 4.4, "200 K": 10.9, "298 K": 16.2, "600 K": 28.2, "1000 K": 38.7}, "isochoric_heat_capacity_J_per_K_mol_atoms": {"50 K": 2.6, "100 K": 7.0, "200 K": 11.8, "298 K": 14.7, "600 K": 19.3, "1000 K": 21.7}, "isochoric_specific_heat_at_298_K_J_per_g_K": 1.01, "mean_on_site_force_constant_N_per_m": {"Na": 55, "H": 248, "P": 1033, "O": 399}, "rms_displacement_along_one_axis_at_298_K_Å": {"Na": 0.129, "H": 0.166, "P": 0.095, "O": 0.123}, "rms_displacement_along_one_axis_at_0_K_Å": {"Na": 0.068, "H": 0.133, "P": 0.046, "O": 0.067}, "rms_displacement_by_axis_at_298_K_Å": {"Na": {"a": 0.125, "b": 0.127, "c": 0.133}, "H": {"a": 0.168, "b": 0.162, "c": 0.173}, "P": {"a": 0.094, "b": 0.096, "c": 0.097}, "O": {"a": 0.124, "b": 0.122, "c": 0.127}}}, "ground_state": {"method": "r²SCAN", "program": "dft", "energy_above_hull_meV_per_atom": 0, "magnetic_order": "none"}, "notes_on_the_results": {"notes": ["The zone's boundary is listed only where a wave doubles the cell. The softest mode there has 54% of its kinetic energy on O, 27% on Na and 18% on P. O moves furthest."]}, "run_times": {"this_property": ["r²SCAN single point, 298 runs: from 6 s (22 atoms, 4×4×4 k-mesh) to 19 s (44 atoms, 32 k-points) on 16 vCPUs, summing to 56 min.", "r²SCAN DFPT permittivity and Born charges with their ground state (22 atoms, 48 k-points, further k-points of its own for the field's response): 14 s on 16 vCPUs (AMD EPYC).", "phonopy, phonon spectrum and thermal properties from given force constants (22 atoms): 10 s on 4 vCPUs (AMD EPYC).", "phonopy, phonon density of states from given force constants (22 atoms): 6 s on 4 vCPUs (AMD EPYC).", "phonopy, phonon dispersion from given force constants (22 atoms): 2 s on 4 vCPUs (AMD EPYC).", "Together these used 15 vCPU-hours."]}}